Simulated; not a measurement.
{"stack_from_the_bottom_up": "Mo(110) | about 3 B atoms per nm² | Mo(110)", "subject": "The electrical resistance and the adhesion of a join that holds foreign atoms, such as an etch, a precursor or the air leaves, as at the floor of a via in a chip's wiring.", "series": ["Conductors on both sides of about 3 B atoms per nm² (what changes is the conductor)", "B between two crystals of Mo(110) (what changes is its amount)", "About 3 foreign atoms per nm² between two crystals of Mo(110) (what changes is their element)"], "method": {"structure": "Plane-wave PAW r²SCAN in our DFT code, at 0 K, with a smooth cutoff centred on 450 eV and no spin–orbit coupling. The slab has 81 atoms and 56 Å², with vacuum beyond it and a dipole correction. Its crystals share one plane lattice, at which each bulk was relaxed along the normal. Each lead's outer planes keep that bulk's spacing, and the upper ones move as one block. The rest was relaxed with 14 k-points in the plane and 0.2 eV of Gaussian smearing, without spin.", "search": "The learned potentials PET-MAD-XS and PET-MAD proposed forms, in 900 relaxations and short anneals. Those varied each crystal's translation and twin, the foreign atoms' places, and the number of each lead's atoms at its face (by whole formula units), which come from or go to its bulk. 4 of 4 independent searches ended within 0.01 J/m² of PET-MAD's lowest. r²SCAN relaxed 12 forms, and the lowest that kept both leads' crystals whole is given. The faces, their orientation and the repeat were chosen, and the foreign atoms were kept at the join and from forming a gas's molecules, so their loss wasn't tried.", "resistance": "Landauer transmission at zero bias between two semi-infinite perfect crystals, from plane-wave PAW DFT in our DFT code, in r²SCAN, PBEsol and LAK (the meta-GGA of Lebeda, Aschebrock and Kümmel), all on one structure. The junction's potential comes from a slab of 161 atoms, with about 15 Å or more of each crystal, k-points that span 38 Å or more, a Gaussian smearing of 0.1 eV and no search for lower electronic states. Each crystal's potential comes from a bulk run of its own. The plane waves fade out smoothly around 450 eV in r²SCAN, 300 eV in PBEsol and 570 eV in LAK. The conductance per area, G, is averaged over the electrons' energies at 300 K, with the atoms at rest, and is summed over 100 inequivalent k-points in r²SCAN, on a fixed mesh of 14×14. With G₁ and G₂ the perfect crystals' ballistic conductances, the specific resistance is 1/G − (1/G₁ + 1/G₂)/2, a formula that takes the arriving electrons' directions to be randomised. 1 fΩ m² is 10⁻¹⁵ Ω m².", "adhesion": "The work of separation is the least that was found for a cut at the join, with the foreign atoms free to take any place on either face, so a fast crack may need more. The leads' atoms only relax after each such move, though that can rebuild a face. None comes from or goes to the bulk on parting, so the faces keep any vacancies of the join. The potentials relaxed 688 partings, and r²SCAN their best 6. Those came from two independent searches, whose works agreed within 0.01 J/m². They tried other places for the foreign atoms only in cuts that ran among them or within about a plane of the nearest, though then from any depth, and only relaxed the other cuts. Each half keeps the stack's plane lattice, and was shaken and relaxed by r²SCAN, with no other search for reconstructions. The energies are single points with 32 k-points and 0.15 eV of smearing, extrapolated to none, each with a search for lower electronic states, which tries other magnetic orders in r²SCAN only. PBEsol and RPBE use r²SCAN's structures, scaled evenly to their own mean volume of the two leads."}, "checks_and_errors": {"resistance": "This method missed its lab check. On sharp joins of 27 pairs of elemental metals, the main method differed from the resistances measured in cold, mostly sputtered multilayers by a factor of 1.8 on average, with 16 too high, and several off by over threefold. A magnet counted by a quarter of the sum of its two spins' resistances. Without the 4 pairs that mix most in those samples the mean factor was 1.6. Where two pairs' measurements differ by over 75%, it ordered them rightly 83% of the time. Through a layer of h-BN it was many orders of magnitude under the one measurement, whose transferred sheet may not have been in clean contact. We found no usable measurement for a conducting liner, a residue or a compound's join. As a second code, SIESTA with TBtrans repeated 88 of our smaller junctions in PBEsol, on the same structures and by the same formula. Of those, 53 had a liner or residue, and 81 were drawn at random. It gave no result on 2 more. It hadn't finished 2 more. Our DFT code's whole resistance differed from SIESTA's by a median 1.9%, and by at most 17%.", "adhesion": "Works of adhesion missed our lab check, on 12 similar pairs, nearly all with Cu. Clean cells at 0 K differed from the measurements, most of which were made hot, by 99% of their size on average (10 too high).", "our_tests_of_these_stacks": "In 12 stacks, longer leads with refined k-points moved the resistance by under 4%, but by 9% through graphene. In eight, denser k-points moved the work by under 1%. The structure is far less sure. Nearly tied forms have differed twofold in resistance. In ten such joins a repeat of 1.6 to 2 times the area, with nearly the same amount, changed the resistance by a median 11% and by up to 33%. It changed the work by a median 11% and by up to 43%, except that the weakest join's doubled. Those changes include any misses of the searches. In 12 drawn at random, a search of twice the effort from another seed ended over 0.01 J/m² lower twice and higher twice, by up to 0.09 J/m² (about 4% of a typical work). ", "limits": "A join with foreign atoms is in the lowest form that was found with the conductors' faces free to rearrange, and not as a process would leave it. Leads of one conductor are aligned or twinned, so their clean join has no ordinary grain boundary and little or no resistance, whereas two conductors' has its own. The repeat is too small for wide islands. Semilocal functionals can make an oxide or a halide conduct too well."}, "layers_in_r²SCAN": {"lower Mo": {"crystal": "bcc", "surface_cells": 8, "principal_strains_in_the_plane_percent": [0.0, 0.0], "strain_along_the_normal_percent": 0.0}, "B": {"atoms": {"B": 2}, "atoms_per_nm2": 3.6, "range_of_their_heights_A": 0.83}, "upper Mo": {"crystal": "bcc", "surface_cells": 8, "principal_strains_in_the_plane_percent": [0.0, 0.0], "strain_along_the_normal_percent": 0.0, "least_angle_between_its_closest_rows_and_those_of_the_crystal_below_deg": 0}, "the_conductor's_atoms_at_the_join_beyond_two_perfect_faces": -1}, "resistance": {"by_method": {"r²SCAN": {"specific_resistance_fOhm_m2": 0.28, "conductance_per_fOhm_m2": 0.8744, "perfect_crystal's_ballistic_conductance_per_fOhm_m2": 1.16, "percent_of_channels_reflected": 24.5, "change_in_the_resistance_on_every_other_k_point_percent": 2.6}, "PBEsol": {"specific_resistance_fOhm_m2": 0.269, "conductance_per_fOhm_m2": 0.9034, "perfect_crystal's_ballistic_conductance_per_fOhm_m2": 1.19, "percent_of_channels_reflected": 24.3, "change_in_the_resistance_on_every_other_k_point_percent": 3.1}, "LAK": {"specific_resistance_fOhm_m2": 0.294, "conductance_per_fOhm_m2": 0.8403, "perfect_crystal's_ballistic_conductance_per_fOhm_m2": 1.12, "percent_of_channels_reflected": 24.7, "change_in_the_resistance_on_every_other_k_point_percent": -1.1}}, "range_across_methods_as_percent_of_their_mean": 8.9, "what_it_adds_to_a_via_of_10_by_10_nm_in_r²SCAN_ohm": 2.8}, "adhesion": {"the weakest cut": {"work_of_separation_J_m2": {"r²SCAN": 5.56, "PBEsol": 5.79, "RPBE": 4.83}, "B_atoms_on_each_half": {"lower": 2, "upper": 0}, "outer_layers_of_each_relaxed_half_ending_at_its_face": {"lower": "8 Mo / 7 Mo + 2 B (over 0.7 Å)", "upper": "8 Mo / 8 Mo"}, "work_functions_of_the_parted_faces_in_r²SCAN_eV": {"lower half": 4.59, "upper half": 4.63}}}, "other_low_forms": [{"r²SCAN_energy_over_the_given_form_J_m2": 0.035, "r²SCAN_specific_resistance_fOhm_m2": 0.248}, {"r²SCAN_energy_over_the_given_form_J_m2": 0.054, "r²SCAN_specific_resistance_fOhm_m2": 0.29}], "with_copper_for_comparison": {"Cu(111) | about 3 B atoms per nm² | Cu(111)": {"specific_resistance_fOhm_m2": {"r²SCAN": 0.198, "PBEsol": 0.195, "LAK": 0.207}, "work_of_separation_J_m2": {"r²SCAN": 3.02, "PBEsol": 3.2, "RPBE": 2.17}}}, "bonds_and_charges_in_r²SCAN": {"B": {"its_atoms": {"B": {"atoms": 2, "mean_bader_charge_e": -0.74}}, "their_neighbours": {"B-B": {"shortest_A": 1.65, "within_2.02_A": {"for_each_atom": 1.0, "mean_A": 1.65}}, "B-Mo": {"shortest_A": 2.21, "within_2.75_A": {"for_each_atom": 6.5, "mean_A": 2.5}}}, "the_leads'_atoms_within_its_range_of_heights": {"Mo": {"atoms": 7, "mean_bader_charge_e": 0.08}}, "the_leads'_atoms_that_it_touches_beyond_that_range": {"Mo": {"atoms": 6, "mean_bader_charge_e": 0.1}}}, "the leads' deeper relaxed planes": {"lower Mo": {"Mo": {"atoms": 16, "mean_bader_charge_e": 0.01}}, "upper Mo": {"Mo": {"atoms": 13, "mean_bader_charge_e": 0.02}}}, "net_bader_charge_e_per_nm2": {"B": -2.6}}, "notes": ["From the bottom up, the repeat's layers of atoms around the B are 8 Mo / 8 Mo / 7 Mo + 2 B (over 0.8 Å) / 8 Mo / 8 Mo, with 2.2, 2.2, 2.2 and 2.2 Å between their mean heights. Those foreign atoms have 1 bond to each other. The plane there that the fewest bonds between the leads' atoms cross has 91% as many as in the lower crystal, counting a bond as fading from 2.81 to 3.14 Å."], "structure": {"about": "The relaxed slab. Its first 16 atoms and its next 16 are perfect crystal, which the lower and the upper lead continue.", "cell_A": [[7.7178, 0.0, 0.0], [2.5726, 7.2764, 0.0], [0.0, 0.0, 34.0]], "atoms_A": [["Mo", 5.145, 3.638, 8.728], ["Mo", 5.145, 6.367, 8.728], ["Mo", 2.573, 1.819, 8.728], ["Mo", 2.573, 4.548, 8.728], ["Mo", 0.0, 0.0, 8.728], ["Mo", 7.718, 2.729, 8.728], ["Mo", 7.718, 5.457, 8.728], ["Mo", 5.145, 0.91, 8.728], ["Mo", 6.432, 4.548, 6.5], ["Mo", 3.859, 0.0, 6.5], ["Mo", 3.859, 2.729, 6.5], ["Mo", 3.859, 5.457, 6.5], ["Mo", 1.286, 0.91, 6.5], ["Mo", 1.286, 3.638, 6.5], ["Mo", 9.004, 6.367, 6.5], ["Mo", 6.432, 1.819, 6.5], ["Mo", 8.784, 3.522, 24.302], ["Mo", 8.784, 6.25, 24.302], ["Mo", 6.211, 1.703, 24.302], ["Mo", 6.211, 4.431, 24.302], ["Mo", 6.211, 7.16, 24.302], ["Mo", 3.639, 2.612, 24.302], ["Mo", 3.639, 5.341, 24.302], ["Mo", 1.066, 0.793, 24.302], ["Mo", 7.498, 2.612, 26.53], ["Mo", 7.498, 5.341, 26.53], ["Mo", 4.925, 0.793, 26.53], ["Mo", 4.925, 3.522, 26.53], ["Mo", 4.925, 6.25, 26.53], ["Mo", 2.352, 1.703, 26.53], ["Mo", 2.352, 4.431, 26.53], ["Mo", 10.07, 7.16, 26.53], ["Mo", 1.256, 0.92, 15.397], ["Mo", 1.346, 3.657, 15.532], ["Mo", 8.992, 6.349, 15.433], ["Mo", 6.407, 1.825, 15.406], ["Mo", 6.421, 4.523, 15.42], ["Mo", 6.416, 7.253, 15.401], ["Mo", 3.841, 2.687, 15.388], ["Mo", 3.876, 5.483, 15.329], ["Mo", 2.567, 1.823, 13.19], ["Mo", 2.567, 4.544, 13.187], ["Mo", 7.711, 0.008, 13.175], ["Mo", 7.725, 2.734, 13.199], ["Mo", 7.726, 5.444, 13.202], ["Mo", 5.149, 0.903, 13.197], ["Mo", 5.15, 3.639, 13.177], ["Mo", 5.158, 6.372, 13.161], ["Mo", 3.86, 2.727, 10.956], ["Mo", 3.859, 5.458, 10.95], ["Mo", 1.284, 0.914, 10.959], ["Mo", 1.286, 3.638, 10.96], ["Mo", 9.003, 6.365, 10.956], ["Mo", 6.43, 1.82, 10.953], ["Mo", 6.436, 4.545, 10.961], ["Mo", 3.86, -0.001, 10.959], ["Mo", 5.043, 6.282, 17.599], ["Mo", 2.47, 1.666, 17.644], ["Mo", 7.606, 0.034, 17.611], ["Mo", 7.617, 2.706, 17.654], ["Mo", 7.675, 5.393, 17.658], ["Mo", 5.04, 0.853, 17.627], ["Mo", 4.958, 3.59, 17.601], ["Mo", 3.567, 5.313, 19.711], ["Mo", 1.099, 0.782, 19.862], ["Mo", 8.77, 3.495, 19.927], ["Mo", 8.799, 6.295, 19.869], ["Mo", 6.23, 1.726, 19.855], ["Mo", 6.223, 4.457, 19.838], ["Mo", 6.235, 7.153, 19.856], ["Mo", 3.658, 2.62, 19.833], ["Mo", 2.362, 4.434, 22.073], ["Mo", 10.079, 7.153, 22.07], ["Mo", 7.49, 2.609, 22.099], ["Mo", 7.495, 5.34, 22.083], ["Mo", 4.927, 0.799, 22.066], ["Mo", 4.919, 3.534, 22.06], ["Mo", 4.924, 6.247, 22.063], ["Mo", 2.36, 1.696, 22.086], ["B", 2.204, 3.838, 18.059], ["B", 2.798, 5.138, 17.232]]}, "run_times": ["r²SCAN relaxation of a bulk crystal, in our DFT code (1 atoms): 4 s on 8 vCPUs (AMD EPYC).", "r²SCAN relaxation of the bulk crystals on their common plane lattice, in our DFT code (1 atoms): 9 s on 16 vCPUs (AMD EPYC).", "search for the stack's forms with the learned potentials PET-MAD-XS and PET-MAD, 4 runs (81 atoms): 660 to 1,211 s each on 16 vCPUs (AMD EPYC, Intel Xeon).", "r²SCAN relaxation of the stack, in our DFT code, 12 runs (81 to 82 atoms): 292 to 1,832 s each on 16 vCPUs (AMD EPYC, AMD EPYC 9755, Intel Xeon, Intel Xeon 6975P-C, Intel Xeon Platinum 8488C).", "r²SCAN single point of a strained bulk crystal, in our DFT code (1 atoms): 15 s on 16 vCPUs (AMD EPYC).", "r²SCAN single point, in our DFT code, 5 runs (32 to 81 atoms): 1,050 to 2,354 s each on 16 vCPUs (Intel Xeon).", "search for the weakest cut with the learned potentials PET-MAD-XS and PET-MAD, 2 runs (81 atoms): 100 to 121 s each on 16 vCPUs (AMD EPYC).", "r²SCAN relaxation of one of the parted halves, in our DFT code, 12 runs (32 to 49 atoms): 48 to 310 s each on 16 vCPUs (AMD EPYC, Intel Xeon).", "PBEsol relaxation of a bulk crystal, in our DFT code (1 atoms): 6 s on 8 vCPUs (AMD EPYC).", "PBEsol single point, in our DFT code, 3 runs (32 to 81 atoms): 167 to 1,098 s each on 16 vCPUs (AMD EPYC, Intel Xeon).", "RPBE relaxation of a bulk crystal, in our DFT code (1 atoms): 6 s on 8 vCPUs (AMD EPYC).", "RPBE single point, in our DFT code, 3 runs (32 to 81 atoms): 443 to 636 s each on 16 vCPUs (Intel Xeon).", "r²SCAN transmission in our DFT code, 3 runs (161 atoms): 71 to 72 s each on one H100.", "PBEsol transmission in our DFT code (161 atoms): 70 s on one H100.", "LAK transmission in our DFT code (161 atoms): 110 s on one H100."]}